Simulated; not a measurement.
{"formula": "Mg2CrV3O11", "space_group": "P-1", "property": "altermagnetism and spin splitting", "method": {"name": "r²SCAN+U (U = 1 eV on Cr and 1 eV on V)", "program": "dft", "known_error": "Its classing of a given order agreed with a second analysis for all 137 antiferromagnets in our tests, so it is as sure as the calculated order and structure."}, "notes": ["The remaining notes are on the crystal's structure and ground state.", "In our tests on oxides, the gap in r²SCAN with a U missed measured ones by 0.5 eV on average, and was about as often too wide as too narrow.", "r²SCAN+U can choose the wrong magnetic order, or give one to a crystal that really has none."], "structure": {"cell": {"a": 6.404, "b": 6.803, "c": 10.067, "alpha": 97.47, "beta": 103.43, "gamma": 101.78}, "sites": [["Mg", "2i", 0.1835, 0.3803, 0.3394], ["Mg", "2i", 0.2302, 0.9924, 0.728], ["Cr", "2i", 0.3084, 0.3246, 0.9911], ["V", "2i", 0.2596, 0.8292, 0.0353], ["V", "2i", 0.3087, 0.9276, 0.3804], ["V", "2i", 0.3269, 0.5141, 0.7144], ["O", "2i", 0.0016, 0.2798, 0.9804], ["O", "2i", 0.1155, 0.0655, 0.3366], ["O", "2i", 0.1567, 0.6817, 0.7235], ["O", "2i", 0.197, 0.6827, 0.3461], ["O", "2i", 0.2572, 0.2982, 0.7873], ["O", "2i", 0.2805, 0.0287, 0.9441], ["O", "2i", 0.3074, 0.4338, 0.5496], ["O", "2i", 0.3724, 0.9867, 0.568], ["O", "2i", 0.3745, 0.6222, 0.9911], ["O", "2i", 0.3896, 0.3705, 0.2045], ["O", "2i", 0.3926, 0.9352, 0.2025]], "relaxed_in": "r²SCAN+U (U = 1 eV on Cr and 1 eV on V)", "starting_structure": "a calculated one from the Open Quantum Materials Database"}, "values": {"is_altermagnet": false, "largest_spin_moment_within_a_sphere_μB": 2.33}, "ground_state": {"method": "r²SCAN+U", "program": "dft", "energy_above_hull_meV_per_atom": 3, "magnetic_order": "antiferromagnetic"}, "notes_on_the_results": {"notes": ["In the calculated order, spins are parallel out to 5.04 Å, and opposed in all of the Cr–Cr pairs at 5.34 Å and in all at 5.48 Å. The real crystal's pattern can be another.", "It isn't an altermagnet, since a translation takes one spin's atoms to the other's, which makes the two spins' bands the same at every k-point. None of the orders that were searched is one."]}}